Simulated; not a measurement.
{"formula": "HfRh3B", "space_group": "Pm-3m", "property": "surface energy and work function", "of": {"face": "(1 0 0)", "termination": "half a plane of HfRh, with Rh2B at 2.05 Å beneath it as cut"}, "method": {"name": "r²SCAN on a slab", "program": "dft", "known_error": "In our r²SCAN tests, work functions were 0.2 eV too low on average and up to 0.7 (37 faces of 16 crystals), and five elements' mean surface energies within 21% of measurement; compounds' are untested."}, "notes": ["The surface stress is rough: in our test on one face of a metal, it went from 0.8 to 1.9 N/m with the mesh and the thickness.", "The cut leaves half of one plane on each side, and a face that ends in a whole plane can have very different values.", "The cut breaks 35.8 Hf–Rh (2.90 Å), 23.8 Rh–Rh (2.90 Å) and 6.0 Rh–B (2.05 Å) bonds per nm², for the two new faces together.", "The slab is bare and stoichiometric. A learned potential (PET-OMat) chose its cut and starting positions, from which r²SCAN relaxed it. A reconstruction may have been missed, and no other thickness was tried.", "The values leave out spin–orbit coupling."], "caution": "The crystal's structure or ground state is in some doubt; see the notes after the results.", "values": {"surface_energy_J_per_m2": 2.31, "work_function_eV": 3.77, "tensile_surface_stress_averaged_over_directions_N_per_m": 2.8, "outer_atoms_move_out_from_slab_middle_A": {"Hf": -0.44, "Rh": 0.15}}, "structure": {"cell": {"a": 4.096}, "sites": [["Hf", "1a", 0, 0, 0], ["Rh", "3c", 0, 0.5, 0.5], ["B", "1b", 0.5, 0.5, 0.5]], "relaxed_in": "r²SCAN", "starting_structure": "a calculated one from the Materials Project", "slab": {"atoms": 40, "thickness_A": 16.4, "surface_cell": {"a": 4.1, "b": 8.19, "gamma": 90.0}}}, "ground_state": {"method": "r²SCAN", "program": "dft", "energy_above_hull_meV_per_atom": 43, "magnetic_order": "none"}, "notes_on_the_results": {"notes": ["Another cut of this face gives 2.28 J/m², as the mean of its two sides.", "The remaining notes are on the crystal's structure and ground state.", "The ground state's bands, in r²SCAN, touch or overlap only slightly, and that functional can close a real gap."]}, "run_times": {"this_property": ["The learned potential PET-OMat, first guess at the structure, which DFT may not use (5 atoms): 7 s on 4 vCPUs (AMD EPYC).", "The learned potential PET-OMat, screening and relaxations of candidate slabs, 3 runs (at most 112 atoms): from 32 s (1 face) to 3.0 min (7 faces) on 16 vCPUs, summing to 4.2 min.", "r²SCAN relaxation in a fixed cell (20 atoms, 81 k-points, cell with vacuum, 5 steps): 43 s on 4 vCPUs (Intel Xeon).", "r²SCAN relaxation in a fixed cell (40 atoms, 45 k-points, cell with vacuum, 5 steps): 5 s on one H100 GPU.", "r²SCAN relaxation in a fixed cell, 4 runs (cell with vacuum): from 28 s (25 atoms, 63 k-points, 5 steps) to 81 s (60 atoms, 28 k-points, 6 steps) on 16 vCPUs (AMD EPYC), summing to 3.7 min.", "r²SCAN single point, 7 runs: from 19 s (5 atoms, 3,136 k-points) to 9.4 min (10 atoms, 1,680 k-points) on 4 vCPUs, summing to 13 min.", "r²SCAN single point, 5 runs (cell with vacuum): from 36 s (30 atoms, 100 k-points) to 1.9 min (60 atoms, 60 k-points) on 16 vCPUs, summing to 6.7 min.", "Together these used 4.8 vCPU-hours and 5 s of an H100.", "These runs were for 6 cuts of its faces together."]}}